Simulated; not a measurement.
{"material": "amorphous SiO₂/largely crystalline HfO₂ with an oxide layer of 75% Tc and 25% Nb", "family": "dipole layers between amorphous silica and largely crystalline hafnia", "design": {"dopant": "Nb", "codopant": "Tc", "share": 75}, "added_cations_1e14_per_cm2": {"Nb": 1.81, "Tc": 5.44}, "method": "Learned potentials made this structure. NEP89 quenched the two films, and PET-MAD relaxed them, and then, with every mass set to 25 u, melted the middle of the stack at 5000 K, held it at 3200 K for 4.5 ps, cooled it to 1400 K in 9 ps and then to 100 K, and relaxed it. r²SCAN at 500 eV (PAW, Γ point, dipole correction) then relaxed it for up to 12 steps, towards 0.12 eV/Å. Atoms tagged 0 stayed where the potentials put them, and those tagged 2 moved as one body. The undoped stacks' and crystalline oxides' values were calculated beforehand in the DFT code, with the same PAW files. A threshold shift is the vacuum step of a blank, which is the same stack with a layer of HfO₂, less this stack's. In trials with Tc alone, no chain of bonds joined the silica to the hafnia in 8 of 11 cells. The shift of such a cell is that of two separate faces with the oxide between them, and not of a bonded gate stack.", "check_against_measurements": "This method missed its check: for six elements, differences between mean shifts were 0.32 V off, where 0.25 was allowed and predicting no change gives 0.44. That supports a large change's direction, and not its size. The other quantities are unchecked. No measured shift was compared for Nb. No measured shift was compared for Tc.", "limits": "There is no silicon channel, gate metal or fixed charge, and the layer was put at the interface by hand. The potentials have no explicit long-range electrostatics. PET-MAD's energies favour large dipoles more than r²SCAN's do, so it probably exaggerates differences between layers. The slab's free faces can set its gap. The melt's height is fixed by an assumed volume for each oxide, which the added thickness mostly repeats.", "note": "This is one small glass. Its step scatters from glass to glass by 0.6 to 1.2 V, depending on the layer, so only the mean of many is a prediction. A state's shares are as the DFT code divides it among the atoms, and another division would give other shares.", "zero_of_the_shifts": "The blank only adds HfO₂ to HfO₂, which should shift nothing, yet its vacuum step lies 0.26 ± 0.05 V from that of the stack with no layer, for an unknown cause. So the zero of these shifts is unsure by about that much, and those from the blank were mostly more negative than the measured ones.", "r2SCAN": {"vacuum_step_hafnia_less_silica_eV": -0.526, "slab_gap_eV": 0.674, "highest_filled_state_shares": {"O": 0.95, "Si": 0.0, "Hf": 0.05, "Nb": 0.0, "Tc": 0.0}, "lowest_empty_state_shares": {"O": 0.49, "Si": 0.0, "Hf": 0.0, "Nb": 0.01, "Tc": 0.5}, "threshold_shift_V": -0.857, "largest_force_left_eV_per_angstrom": 1.461, "dopants": {"Nb": {"effective_coordination_number": 4.79, "oxygen_bond_angstrom": 1.929, "share_of_its_oxygens_on_Si": 0.0, "share_of_its_oxygens_on_Hf": 0.82}, "Tc": {"effective_coordination_number": 3.85, "oxygen_bond_angstrom": 1.726, "share_of_its_oxygens_on_Si": 0.09, "share_of_its_oxygens_on_Hf": 0.22}}, "Si_O_Si_bridges": 47, "oxygens_on_one_Si": 2, "O_O_bonds": 0}, "structure_from_the_learned_potentials": {"cell_angstrom": [10.5, 10.5, 32.0], "elements": "O O O O O O O O Si O Si O O O Si O Si O O Si O Si O O Si Si Si O O O Si O O O Si O Si O O O Si O O O O O O O O Si Si Si Si O Si O O O O Si O O Si O Si O Si O O O Si Si Hf O O Hf Hf O O O O Hf O O O O O Hf O Hf O O O O Hf O O Hf O Hf O Hf O O O O O O Hf O O O O Hf Hf Hf O Hf O O Hf O O O Hf O Hf O O O Hf Hf O O Hf O Hf O O O Hf O Hf O Nb O Tc Tc O O O O O Nb O O Tc Tc O O O O O O O Tc O O O O O O O O Tc O O O", "tags": "0010101011011011001010000001111001010101011010001010001011110011101010112121222212122121111211212112121222112222121121221121221221221121111212111111111111111111111111111111111111", "positions_angstrom": [[5.346, 7.885, 5.633], [6.791, 5.822, 6.034], [8.645, 10.179, 10.345], [0.037, 2.566, 6.849], [6.514, 6.352, 12.149], [3.437, 4.273, 8.268], [8.968, 5.527, 12.19], [1.665, 0.792, 5.881], [3.738, 9.01, 11.235], [9.219, 2.06, 9.974], [1.586, 2.216, 6.643], [7.357, 4.853, 10.162], [10.382, 8.506, 11.004], [2.336, 8.826, 7.38], [7.989, 0.968, 9.617], [1.557, 2.995, 10.01], [7.77, 0.373, 6.482], [4.191, 5.452, 6.01], [7.104, 3.745, 12.563], [1.474, 7.513, 7.856], [5.119, 2.083, 12.37], [8.383, 5.905, 6.303], [7.542, 0.557, 8.078], [5.347, 9.317, 7.83], [9.937, 8.491, 6.093], [5.214, 8.133, 8.944], [2.143, 9.734, 6.018], [10.495, 3.431, 11.852], [4.805, 8.301, 12.212], [3.866, 8.366, 9.754], [9.934, 10.016, 11.33], [5.153, 6.782, 8.029], [8.458, 3.424, 8.169], [6.365, 4.177, 17.439], [2.932, 2.97, 9.083], [4.125, 0.078, 11.063], [5.375, 6.476, 6.432], [7.277, 8.907, 12.468], [8.534, 5.994, 7.929], [2.279, 8.52, 11.695], [9.028, 3.075, 6.671], [7.4, 1.081, 13.123], [9.939, 4.963, 9.819], [8.937, 9.77, 6.183], [0.951, 6.112, 11.667], [9.098, 7.178, 5.557], [3.725, 9.862, 5.578], [1.899, 6.135, 7.076], [6.537, 1.298, 10.311], [8.52, 4.809, 9.039], [6.286, 7.893, 11.721], [2.922, 4.879, 6.837], [5.168, 9.394, 6.201], [10.449, 7.977, 7.548], [7.95, 10.075, 13.355], [0.84, 8.941, 5.314], [6.386, 8.059, 10.083], [0.531, 0.732, 11.114], [9.495, 10.108, 12.895], [0.218, 2.29, 10.682], [6.382, 10.398, 5.768], [2.355, 1.893, 8.03], [1.188, 7.566, 10.957], [4.19, 2.443, 9.926], [6.47, 2.405, 13.194], [8.192, 1.866, 5.974], [5.007, 1.435, 10.886], [2.261, 3.598, 6.046], [1.565, 7.221, 9.426], [8.988, 4.465, 5.819], [10.291, 4.999, 11.419], [7.462, 5.103, 11.782], [3.971, 2.432, 26.26], [8.864, 4.964, 18.286], [2.682, 4.185, 26.63], [3.361, 9.822, 19.178], [1.305, 4.184, 25.161], [0.183, 9.434, 24.864], [7.963, 5.927, 24.67], [7.957, 9.429, 24.669], [1.431, 0.985, 22.998], [3.967, 9.432, 26.261], [0.509, 9.866, 15.667], [5.436, 5.933, 24.863], [5.121, 7.682, 26.682], [6.966, 2.62, 20.904], [2.709, 9.432, 24.678], [9.18, 9.705, 19.235], [9.343, 4.298, 22.854], [0.35, 4.183, 21.413], [1.744, 8.045, 19.677], [7.927, 7.681, 26.622], [7.467, 0.731, 22.922], [2.621, 1.499, 18.404], [1.304, 7.685, 25.162], [1.415, 7.443, 23.0], [2.676, 0.682, 26.632], [5.474, 4.039, 21.351], [4.507, 3.439, 19.475], [3.973, 5.932, 26.258], [2.483, 10.461, 20.756], [6.556, 4.184, 25.156], [3.955, 7.803, 22.688], [10.368, 7.685, 26.686], [5.123, 4.183, 26.683], [2.679, 7.685, 26.634], [7.697, 9.701, 14.909], [1.508, 4.18, 23.042], [9.216, 9.432, 26.253], [2.713, 5.936, 24.677], [0.185, 2.435, 24.864], [5.432, 9.435, 24.866], [6.759, 4.196, 22.992], [9.218, 2.434, 26.254], [5.997, 0.818, 20.837], [0.728, 0.823, 21.035], [5.119, 0.684, 26.685], [2.854, 2.447, 22.6], [7.926, 0.685, 26.618], [10.366, 0.683, 26.682], [0.324, 7.574, 21.389], [0.128, 0.425, 19.125], [7.929, 4.186, 26.631], [7.156, 5.308, 20.672], [6.549, 0.684, 25.153], [7.96, 2.441, 24.67], [7.94, 9.248, 22.353], [0.188, 5.935, 24.869], [10.37, 4.182, 26.684], [4.937, 0.556, 19.22], [1.302, 0.684, 25.16], [9.217, 5.931, 26.256], [7.802, 10.464, 20.394], [9.241, 7.648, 22.746], [6.552, 7.684, 25.152], [5.852, 9.628, 21.909], [2.979, 6.006, 22.579], [0.097, 2.838, 17.344], [4.648, 1.983, 21.838], [2.711, 2.43, 24.678], [8.147, 5.934, 22.519], [5.433, 2.435, 24.865], [8.18, 2.598, 22.539], [2.864, 9.14, 14.418], [5.266, 7.799, 21.437], [2.575, 1.186, 15.395], [1.888, 6.516, 18.652], [3.835, 2.641, 18.064], [3.496, 6.065, 18.651], [1.696, 5.833, 21.017], [9.775, 2.334, 21.334], [8.435, 3.698, 15.841], [0.879, 5.091, 18.725], [8.074, 6.514, 19.394], [5.664, 8.516, 16.293], [6.177, 2.715, 14.756], [9.763, 4.227, 16.93], [2.189, 10.059, 15.658], [4.579, 8.398, 19.815], [7.94, 7.065, 15.515], [7.167, 7.133, 17.984], [3.982, 4.203, 22.744], [0.187, 5.243, 15.985], [6.711, 7.508, 23.018], [4.682, 5.941, 21.166], [6.797, 2.84, 16.52], [3.08, 3.832, 17.177], [7.657, 1.646, 17.334], [1.602, 7.118, 17.115], [8.253, 9.398, 17.436], [5.044, 1.984, 16.958], [10.01, 9.563, 21.328], [1.759, 2.712, 20.905], [7.435, 7.85, 20.704], [7.332, 8.448, 16.244], [9.643, 5.882, 20.969], [2.888, 9.544, 17.239], [9.629, 7.719, 19.266]]}, "structure_after_r2SCAN": {"cell_angstrom": [10.5, 10.5, 32.0], "elements": "O O O O O O O O Si O Si O O O Si O Si O O Si O Si O O Si Si Si O O O Si O O O Si O Si O O O Si O O O O O O O O Si Si Si Si O Si O O O O Si O O Si O Si O Si O O O Si Si Hf O O Hf Hf O O O O Hf O O O O O Hf O Hf O O O O Hf O O Hf O Hf O Hf O O O O O O Hf O O O O Hf Hf Hf O Hf O O Hf O O O Hf O Hf O O O Hf Hf O O Hf O Hf O O O Hf O Hf O Nb O Tc Tc O O O O O Nb O O Tc Tc O O O O O O O Tc O O O O O O O O Tc O O O", "tags": "0010101011011011001010000001111001010101011010001010001011110011101010112121222212122121111211212112121222112222121121221121221221221121111212111111111111111111111111111111111111", "positions_angstrom": [[5.346, 7.885, 5.633], [6.791, 5.822, 6.034], [8.642, 10.179, 10.357], [0.037, 2.566, 6.849], [6.565, 6.444, 12.149], [3.437, 4.273, 8.268], [8.966, 5.505, 12.194], [1.665, 0.792, 5.881], [3.722, 9.01, 11.206], [9.221, 2.056, 9.971], [1.586, 2.216, 6.643], [7.357, 4.882, 10.16], [10.352, 8.498, 11.059], [2.336, 8.826, 7.38], [7.992, 0.962, 9.617], [1.561, 2.984, 10.016], [7.77, 0.373, 6.482], [4.191, 5.452, 6.01], [6.994, 3.842, 12.563], [1.474, 7.513, 7.856], [5.08, 2.086, 12.348], [8.383, 5.905, 6.303], [7.542, 0.557, 8.078], [5.347, 9.317, 7.83], [9.937, 8.491, 6.093], [5.214, 8.133, 8.944], [2.143, 9.734, 6.018], [10.5, 3.424, 11.853], [4.777, 8.31, 12.199], [3.856, 8.341, 9.74], [9.916, 10.018, 11.362], [5.153, 6.782, 8.029], [8.458, 3.424, 8.169], [6.006, 4.532, 17.213], [2.932, 2.97, 9.083], [4.141, 0.069, 11.021], [5.375, 6.476, 6.432], [7.202, 9.045, 12.467], [8.534, 5.994, 7.929], [2.269, 8.527, 11.668], [9.028, 3.075, 6.671], [7.437, 1.223, 13.055], [9.935, 4.949, 9.826], [8.937, 9.77, 6.183], [0.946, 6.104, 11.674], [9.098, 7.178, 5.557], [3.725, 9.862, 5.578], [1.899, 6.135, 7.076], [6.537, 1.297, 10.305], [8.52, 4.809, 9.039], [6.28, 7.97, 11.722], [2.922, 4.879, 6.837], [5.168, 9.394, 6.201], [10.449, 7.977, 7.548], [7.907, 10.196, 13.351], [0.84, 8.941, 5.314], [6.38, 8.11, 10.086], [0.521, 0.724, 11.127], [9.46, 10.146, 12.92], [0.219, 2.28, 10.69], [6.382, 10.398, 5.768], [2.355, 1.893, 8.03], [1.16, 7.566, 10.97], [4.2, 2.442, 9.902], [6.421, 2.465, 13.149], [8.192, 1.866, 5.974], [5.006, 1.434, 10.862], [2.261, 3.598, 6.046], [1.529, 7.234, 9.433], [8.988, 4.465, 5.819], [10.29, 4.988, 11.423], [7.45, 5.159, 11.772], [3.504, 2.792, 26.121], [8.391, 5.209, 18.229], [2.215, 4.545, 26.491], [2.959, 10.247, 18.989], [0.839, 4.544, 25.021], [-0.283, 9.794, 24.724], [7.496, 6.287, 24.53], [7.491, 9.789, 24.53], [0.969, 1.33, 22.837], [3.501, 9.792, 26.122], [-0.479, 9.649, 16.378], [4.97, 6.293, 24.723], [4.655, 8.042, 26.542], [6.507, 3.023, 20.777], [2.243, 9.792, 24.538], [8.64, 9.994, 19.154], [8.875, 4.616, 22.733], [-0.156, 4.483, 21.283], [1.33, 8.414, 19.583], [7.461, 8.041, 26.482], [6.91, 1.102, 22.809], [2.216, 1.819, 18.171], [0.838, 8.045, 25.023], [0.928, 7.741, 22.834], [2.21, 1.042, 26.493], [4.992, 4.412, 21.226], [4.104, 3.8, 19.277], [3.507, 6.292, 26.119], [2.055, 10.844, 20.551], [6.09, 4.544, 25.016], [3.439, 8.182, 22.507], [9.902, 8.045, 26.546], [4.657, 4.543, 26.544], [2.213, 8.045, 26.494], [7.57, 9.924, 14.899], [1.051, 4.574, 22.862], [8.75, 9.792, 26.114], [2.247, 6.296, 24.538], [-0.281, 2.794, 24.725], [4.966, 9.794, 24.726], [6.294, 4.554, 22.857], [8.751, 2.793, 26.114], [5.543, 1.209, 20.675], [0.271, 1.154, 20.886], [4.653, 1.044, 26.546], [2.383, 2.806, 22.464], [7.46, 1.045, 26.479], [9.9, 1.043, 26.543], [-0.229, 7.938, 21.303], [-0.402, 0.694, 19.024], [7.462, 4.546, 26.492], [6.627, 5.789, 20.573], [6.083, 1.044, 25.014], [7.493, 2.801, 24.531], [7.453, 9.64, 22.23], [-0.278, 6.295, 24.73], [9.904, 4.542, 26.545], [4.547, 0.944, 19.016], [0.836, 1.044, 25.021], [8.751, 6.291, 26.117], [7.382, 10.924, 20.344], [8.744, 7.983, 22.645], [6.085, 8.044, 25.013], [5.4, 9.979, 21.714], [2.495, 6.36, 22.438], [-0.276, 2.953, 17.424], [4.167, 2.378, 21.656], [2.245, 2.79, 24.539], [7.681, 6.258, 22.437], [4.967, 2.794, 24.725], [7.7, 2.932, 22.418], [1.526, 9.014, 14.495], [4.776, 8.162, 21.3], [1.2, 1.125, 15.311], [1.462, 6.842, 18.726], [3.393, 3.023, 17.866], [3.057, 6.442, 18.633], [1.197, 6.21, 20.762], [9.303, 2.656, 21.217], [8.229, 3.82, 15.985], [0.418, 5.206, 18.649], [7.632, 6.877, 19.3], [5.385, 8.54, 15.794], [6.1, 2.75, 14.724], [9.736, 4.545, 17.272], [1.11, 10.005, 15.797], [4.111, 8.771, 19.661], [7.885, 7.35, 15.57], [6.734, 7.372, 17.819], [3.511, 4.566, 22.622], [-0.117, 5.338, 15.95], [6.232, 7.853, 22.804], [4.151, 6.302, 21.037], [6.649, 3.214, 16.418], [2.583, 4.231, 17.042], [7.017, 2.027, 17.546], [1.055, 7.249, 17.167], [7.427, 9.77, 17.503], [4.559, 2.459, 16.702], [9.532, 9.9, 21.234], [1.278, 3.06, 20.766], [7.088, 8.364, 20.438], [7.016, 8.654, 16.171], [9.145, 6.197, 20.853], [2.302, 9.728, 17.139], [9.257, 8.006, 19.126]]}, "run_times": ["melt and quench of 2 cells with the learned potential PET-MAD, 64 runs (178 atoms): 2,289 to 5,426 s each on 4 vCPUs (AMD EPYC, Intel Xeon).", "r²SCAN relaxation, 127 runs (178 atoms): 216 to 880 s each on 16 vCPUs (AMD EPYC, Intel Xeon).", "HSE06 single point, 4 runs (178 atoms): 954 to 1,669 s each on 16 vCPUs (AMD EPYC, Intel Xeon)."]}